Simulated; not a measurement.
{"title": "HCl breaking the last Si–N back bond of (*N)SiF₃, on amorphous Si₃N₄ with 4.3 NH₂ and 4.3 NH per nm² (after 2 HF), at site 3", "sort": "cleavage of the last back bond", "process": "chemical etching, by neutral molecules or atoms in a vacuum, with no ions, light or solvent", "equation": "(*N)SiF₃ + HCl(g) → *NH + SiClF₃(g)", "notation": "A star marks an atom that is bound to the rest of the solid, a dot a dangling bond, and (g) one molecule or atom in the gas.", "surface": "amorphous Si₃N₄ with 4.3 NH₂ and 4.3 NH per nm². On the reacting Si atom, F took the place of NH₂. The surface had already been through (*N)₃SiF + HF(g) → (*N)₂SiF₂ + *NH. Then came (*N)₂SiF₂ + HF(g) → (*N)SiF₃ + *NH. Each earlier step gave the lowest such product that a search found, whatever its barrier. The reacting atom also has a dative bond to *NH₂, which the step's equation leaves out. The values are those of this slab's site 3 alone, and a glass's other sites can differ widely, even with the same formula.", "molecules": ["HCl, hydrogen chloride"], "series": [{"series": "A molecule breaks one of a surface atom's bonds (the proton's relay: none; the surface: amorphous Si₃N₄ with 4.3 NH₂ and 4.3 NH per nm²; the site: 3; the bond: to *N (a back bond); the atom's end groups: F₃; the atom's bonds to the solid: 1; the earlier steps: 2 × HF)", "what_changes": "the etchant", "here": "HCl"}, {"series": "A molecule breaks one of a surface atom's bonds (the etchant: HCl; the proton's relay: none; the atom's end groups: F₃; the atom's bonds to the solid: 1; the earlier steps: 2 × HF; the kind of bond: one to the solid)", "what_changes": "the surface and its site", "here": "amorphous Si₃N₄ with 4.3 NH₂ and 4.3 NH per nm²; site 3; (*N)SiF₃; bond to *N (a back bond)"}, {"series": "A molecule breaks one of a surface atom's bonds (the etchant: HCl; the proton's relay: none; the surface: amorphous Si₃N₄ with 4.3 NH₂ and 4.3 NH per nm²; the site: 3; the atom's end groups at first: F; the kind of bond: one to the solid; the earlier steps' gas: HF)", "what_changes": "the number of earlier steps on that atom", "here": "2, (*N)SiF₃, bond to *N (a back bond)"}], "method": {"slab": "The slab was cut from a glass that learned NEP potentials quenched from the melt, and that r²SCAN+rVV10 relaxed to zero stress. Its lower part is held, and the cut bonds there are capped with H. The learned PET-MAD-S 1.6 annealed both the glass and the slab's top, and r²SCAN+rVV10 then chose among several forms. For this record DFT relaxed all but the 39 held atoms of the slab's 107 (Si₃₁N₄₅H₂₈F₃), in a periodic cell of 10.73 by 10.87 Å at 87° (1.16 nm²) that is 25 Å high. The cell's sides and the held atoms' places were set beforehand, with our DFT code, another plane-wave PAW code.", "dft": "Plane-wave PAW DFT in VASP 6.6.1, with a cutoff of 500 eV, the Γ point alone, Gaussian smearing of 0.01 eV and a dipole correction. Each gas is one molecule in a box, at the same cutoff. The PAW datasets are VASP's Cl_h, F_GW_new, H_GW, N_GW_new and Si, whose projectors are applied in real space on slabs. Structures were converged on r²SCAN+rVV10's own forces, to 0.03 eV/Å unless a doubt says otherwise, by our optimiser, in which a learned potential only chooses the next point. Each energy is then a single point from a fresh start, with its total moment held at a whole number. Where a closed shell on a slab had orbitals that polarise easily, or a narrow gap, a start with opposed moments was tried too, and a triplet if that won, if the gap was narrow or, in r²SCAN+rVV10, if one atom had filled and empty levels close together. A molecule with a small gap was tried at other total moments. Other methods began from r²SCAN+rVV10's moments, and on a slab kept an open shell's total. The lowest state is given, and that search can miss a lower one. The values in HSE06-D3(BJ), rev-vdW-DF2 and RPBE are such single points on r²SCAN+rVV10's structures, and not those methods' own minima or saddles. RPBE has no dispersion term, so can put a state that dispersion binds, as it does a large adsorbed molecule, far too high. Short launches in RPBE start each run, seed its spins, and print the charges of r²SCAN+rVV10's orbitals, which they then hold still. Their energies and forces, of which VASP can warn, aren't used. HSE06's exact exchange is on VASP's coarser grid (PRECFOCK = Fast), which by an estimate puts about 1% of such cases off by 0.02 to 0.05 eV, or over 10% of a small value.", "search": "Paths were searched with the potential PET-MAD (PET-MAD-S 1.6, learned from r²SCAN without spin), with D3(BJ) added. From 1 choice of reacting atoms it relaxed 284 poses with the bonds half made, tried to climb from 2 of them to saddles, and drove the bonds from 78 other starts, and found 1 path. 2 of the lowest paths were then tried in DFT. A path, or another reaction altogether, may exist. Beside those counts, a second search from 22 new starts, with another learned potential, offered DFT one further path. The lowest product was also sought by a second search, from new starts.", "zero_point_terms": "They are harmonic, from the vibrations of 12 atoms at and around the reacting bonds, with all the others held. DFT's are from central differences of 0.03 Å, which soften the turning of an X–H, so that a free H₂'s or HF's reads up to about 200i cm⁻¹. "}, "known_errors": ["Where 17 saddles from the same search were set against experiments, mostly for small molecules on silicon and metals, r²SCAN+rVV10's energy from the gas was off by 0.38 eV on average (70% of their mean size), and too low in 16. Against seven measured activation energies of eliminations from silanes, halodisilanes and germanes in the gas, r²SCAN+rVV10 with zero-point terms was off by 0.18 eV on average (8%), and missed our mark on the changes between like reactions (0.28 eV off, or about 100% of their mean size). On those molecules ωB97M-V (7%) and CCSD(T) (5%) met our marks. The highest step of one atom's removal didn't predict the measured activation energies of eight whole etches of Si and SiO₂, and missed our mark. Three of those, all by halogens or their atoms, had a stage for which no path to a stable product was found, and the other five were off by 0.8 eV on average (about 80%). These checks, and any counts of repeated searches, are from calculations in our DFT code, another code. The quickest 26 of 28 steps that were searched afresh in both codes had the same sort of outcome, though in one a search found only a part of the path. Their r²SCAN+rVV10 barriers and other energies differed by a mean 0.018 eV (under 2%), and by at most 0.05 eV but for two reaction energies (0.13 and 0.28 eV), whose searches probably found different products. The other 2 weren't compared.", "In a random 44 steps with a whole barrier, a harder search from another seed moved that by a mean 0.04 eV (3%), and lowered no highest saddle by over 0.05 eV, but in two it found only a barrier 0.3 or 0.5 eV (5 or 48%) higher. Of eight with a partial or stray path, it lowered one by 1.05 eV (75% of those barriers' mean). Of 11 with no barrier, it gave a saddle in one. ", "Energies are electronic ones, extrapolated to no smearing, with no zero-point, thermal or entropy terms and no spin–orbit coupling. They hold for this slab and coverage, and the slab's size wasn't varied for this case.", "A surface that earlier steps prepared may not be in its lowest form. "], "doubts": ["This is one patch of 1.2 nm² of one glass, whose sites differ from each other and from other patches'. Its top has tetrahedra that share an edge, which may be unusually reactive."], "reacting_bonds": {"mechanism_searched": "The reacting Si atom gains Cl, and the N atom from which it parts gains H.", "where_the_product's_search_began": "directly", "bonds_to_form": ["Si63–Cl108", "N66–H109"], "bonds_to_break": ["Cl108–H109", "Si63–N66"], "bonds_free_to_break_or_stay": ["Si63–N100"]}, "outcome": "No path for this step was found, so the barrier is unknown. The search ended thus: “It reacted in another way first.” The product is the lowest that a separate search with the potential found, relaxed by DFT. ", "values": [{"quantity": "barrier", "definition": "No path was found.", "eV": null}, {"quantity": "adsorption energy"}, {"quantity": "reaction energy", "definition": "The energy of the products apart less that of the reactants apart. It's negative where the step releases energy.", "eV": {"r²SCAN+rVV10": 0.06, "HSE06-D3(BJ)": 0.14, "rev-vdW-DF2": 0.05, "RPBE": -0.61}, "agreement": "The slab's 3 methods with dispersion agree on the sign, and span 0.09 eV. RPBE, without dispersion, has the opposite sign to r²SCAN+rVV10.", "zero_point_term_to_add_eV": {"r²SCAN+rVV10": 0.09}}], "states": {"about": "All of these are r²SCAN+rVV10's, unless a key names another method. An atom's number is its place in the cell, and a bonded neighbour is any atom within about 1.3 times the sum of the covalent radii, which at a saddle can be a mere contact. Energies count from the surface before the step, with any arriving gas far away. Stiff vibrations are the harmonic ones above 1300 cm⁻¹, of the atoms around the reacting bonds alone. A slab's gap and edges are those of the whole thin slab at its k-points, surface states and underside included, so they aren't the material's own. Where a molecule has no bound empty level, its LUMO is a state of its box. The dipole is the whole cell's, and is positive where its positive end is on top. Bader's charges are from VASP's smooth valence density, in basins that critic2 found, and in tests lay up to 0.23 e from those of our DFT code (about 6% of Si's, and 10% of H's). ", "in_order": [{"state": "the surface before the step", "is": "a minimum", "lengths_Å": {"Si63–N66": 1.73, "Si63–N100": 2.15}, "stiff_vibrations_per_cm": [1554, 3491, 3578], "bonded_neighbours_Å": {"Si63": "F104 1.61, F106 1.61, F103 1.63, N66 1.73, N100 2.15", "N66": "Si63 1.73, Si71 1.74, Si51 1.75", "N100": "H101 1.01, H102 1.01, Si71 1.76, Si63 2.15"}, "bader_charges_e": {"Si63": 3.23, "N66": -2.31, "N100": -1.71}, "gap_eV": {"r²SCAN+rVV10": 3.96, "HSE06-D3(BJ)": 4.64}, "band_edges_from_the_vacuum_eV": {"r²SCAN+rVV10": {"highest_filled": -4.94, "lowest_empty": -0.98}, "HSE06-D3(BJ)": {"highest_filled": -5.59, "lowest_empty": -0.95}}, "dipole_e_Å": 0.22, "angles_deg": {"Si63–N100–Si71": 86}}, {"state": "the arriving gas", "is": "a molecule of HCl", "lengths_Å": {"Cl108–H109": 1.28}, "stiff_vibrations_per_cm": [2979], "bonded_neighbours_Å": {"Cl108": "H109 1.28", "H109": "Cl108 1.28"}, "bader_charges_e": {"Cl108": -0.3, "H109": 0.3}, "homo_lumo_gap_eV": {"r²SCAN+rVV10": 7.79, "HSE06-D3(BJ)": 8.3}}, {"state": "the adsorbed complex", "is": "a minimum off the path, the lowest that was found with the gas whole, which may lie at another site", "lengths_Å": {"Cl108–H109": 1.29, "H109–F104": 2.02, "Cl108–H88": 2.95}, "stiff_vibrations_per_cm": [1556, 2845, 3482, 3567], "bonded_neighbours_Å": {"H88": "N67 1.02", "F104": "Si63 1.63", "Cl108": "H109 1.29", "H109": "Cl108 1.29"}, "bader_charges_e": {"H88": 0.51, "F104": -0.86, "Cl108": -0.36, "H109": 0.35, "sum over the atoms from the gas": -0.01}, "gap_eV": {"r²SCAN+rVV10": 3.94, "HSE06-D3(BJ)": 4.64}, "dipole_e_Å": 0.15}, {"state": "the surface after the step", "is": "a minimum", "lengths_Å": {"N66–H109": 1.02}, "stiff_vibrations_per_cm": [1572, 3442, 3491, 3574], "bonded_neighbours_Å": {"N66": "H109 1.02, Si71 1.71, Si51 1.73", "N100": "H102 1.01, H101 1.01, Si71 1.72", "H109": "N66 1.02"}, "bader_charges_e": {"N66": -2.0, "N100": -1.61, "H109": 0.44}, "gap_eV": {"r²SCAN+rVV10": 3.86, "HSE06-D3(BJ)": 4.46}, "band_edges_from_the_vacuum_eV": {"r²SCAN+rVV10": {"highest_filled": -4.64, "lowest_empty": -0.78}, "HSE06-D3(BJ)": {"highest_filled": -5.29, "lowest_empty": -0.83}}, "dipole_e_Å": 0.4}, {"state": "the leaving gas", "is": "a molecule of SiClF₃", "lengths_Å": {"Si63–Cl108": 2.0}, "bonded_neighbours_Å": {"Si63": "F106 1.57, F103 1.57, F104 1.57, Cl108 2.00", "Cl108": "Si63 2.00"}, "bader_charges_e": {"Si63": 3.22, "Cl108": -0.74}, "homo_lumo_gap_eV": {"r²SCAN+rVV10": 8.68, "HSE06-D3(BJ)": 9.22}}]}, "structures": {"about": "Positions in Å of the reacting groups and the atoms that hold them, with the vacuum along +z. The minima and saddles are r²SCAN+rVV10's. The slab is periodic in its plane, so two bonded atoms may be printed a cell apart.", "the surface before the step": "Si51 3.64 2.46 11.68; Si63 2.35 3.44 14.36; N66 2.34 2.59 12.85; Si71 1.26 1.28 13.20; N100 0.99 1.84 14.85; H101 0.05 2.11 15.11; H102 1.38 1.22 15.55; F103 3.36 4.67 14.02; F104 3.22 2.87 15.58; F106 1.11 4.39 14.77", "the surface after the step": "Si51 3.60 2.43 11.68; N66 2.26 2.52 12.78; Si71 1.22 1.27 13.31; N100 0.63 1.61 14.90; H101 -0.16 1.03 15.17; H102 1.34 1.54 15.61; H109 1.69 3.34 12.57"}, "run_times": ["r²SCAN+rVV10 relaxation in VASP, with the learned potential PET-MAD choosing the steps, 2 runs (103 atoms): 256 to 297 s each on 16 vCPUs (AMD EPYC).", "r²SCAN+rVV10 single point in VASP, after a rough start in RPBE, 18 runs (103 to 109 atoms): 163 to 414 s each on 32 vCPUs (AMD EPYC, Intel Xeon).", "search for the lowest product with the learned potential PET-MAD and D3(BJ), 3 runs (105 to 109 atoms): 544 to 734 s each on 16 vCPUs (AMD EPYC).", "r²SCAN+rVV10 relaxation of a molecule in VASP, with the learned potential PET-MAD choosing the steps, 4 runs (2 to 5 atoms): 57 to 207 s each on 8 vCPUs (AMD EPYC, Intel Xeon).", "r²SCAN+rVV10 single point of a molecule in VASP, after a rough start in RPBE, 4 runs (2 to 5 atoms): 91 to 127 s each on 8 vCPUs (AMD EPYC).", "r²SCAN+rVV10 relaxation in VASP, with the learned potential PET-MAD choosing the steps, 16 runs (104 to 109 atoms): 150 to 1,713 s each on 32 vCPUs (AMD EPYC, Intel Xeon).", "relaxations with the learned potential PET-MAD and D3(BJ) (107 atoms): 629 s on 8 vCPUs (AMD EPYC).", "search for the step's paths with the learned potential PET-MAD and D3(BJ), 2 runs (109 atoms): 6,802 to 11,296 s each on 16 vCPUs (AMD EPYC).", "starts for a second search with the learned potential PET-MAD and D3(BJ), 2 runs (109 atoms): 192 to 439 s each on 8 vCPUs (AMD EPYC, Intel Xeon).", "searches for saddles and their ends with a learned potential, and not DFT, 2 runs (109 atoms): 91 to 117 s each on one shared H100.", "single points on a second search's paths with the learned potential PET-MAD and D3(BJ), 2 runs (109 atoms): 105 to 224 s each on 4 vCPUs (AMD EPYC, Intel Xeon).", "r²SCAN+rVV10 search for saddles and their ends in VASP, with the learned potential PET-MAD choosing the steps, 2 runs (109 atoms): 4,901 to 19,646 s each on 32 vCPUs (AMD EPYC, Intel Xeon).", "first guesses at the step's saddles with the learned potential PET-MAD and D3(BJ) (109 atoms): 389 s on 16 vCPUs (AMD EPYC).", "relaxations with a learned potential, and not DFT (104 atoms): 23 s on one shared H100.", "checks of the proposed structures with the learned potential PET-MAD and D3(BJ) (109 atoms): 50 s on 8 vCPUs (AMD EPYC).", "rev-vdW-DF2 single point of a molecule in VASP, after a rough start in RPBE, 2 runs (2 to 5 atoms): 48 to 51 s each on 8 vCPUs (AMD EPYC).", "RPBE single point of a molecule in VASP, after a rough start in RPBE, 2 runs (2 to 5 atoms): 21 to 26 s each on 8 vCPUs (AMD EPYC).", "HSE06-D3(BJ) single point of a molecule in VASP, after a rough start in RPBE, 2 runs (2 to 5 atoms): 37 to 42 s each on 8 vCPUs (AMD EPYC).", "rev-vdW-DF2 single point in VASP, after a rough start in RPBE, 4 runs (104 to 109 atoms): 100 to 176 s each on 16 vCPUs (AMD EPYC, Intel Xeon).", "RPBE single point in VASP, after a rough start in RPBE, 4 runs (104 to 109 atoms): 84 to 101 s each on 16 vCPUs (AMD EPYC, Intel Xeon).", "HSE06-D3(BJ) single point in VASP, after a rough start in RPBE, 4 runs (104 to 109 atoms): 130 to 291 s each on 32 vCPUs (AMD EPYC, Intel Xeon).", "r²SCAN+rVV10 force constants by finite differences in VASP, 4 runs (104 to 109 atoms): 1,680 to 4,796 s each on 32 vCPUs (AMD EPYC, Intel Xeon).", "r²SCAN+rVV10 force constants by finite differences in VASP, 2 runs (2 to 5 atoms): 359 to 764 s each on 8 vCPUs (AMD EPYC)."]}